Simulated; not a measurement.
{"formula": "Ca4CuZn", "space_group": "P4/mmm", "property": "magnetic ground state among collinear orders", "method": {"name": "r²SCAN", "program": "dft", "known_error": "On metals with no moment on V to Ni or in an f shell in our tests, it told rightly whether a magnet has a net moment or is an antiferromagnet in 4 of 7, gave moments to 7 of 18 that have no magnetic order, and made weak magnets' moments several times too large. Its competing phases and elements may have used any of our builds. Put on one zero, their energies agreed within 0.13 meV per atom in nine of ten, but about one magnetic run in fifty ended in another state."}, "notes": ["This is the lowest state found from two collinear starts."], "caution": "Some of these results are doubtful; see the notes after them.", "structure": {"cell": {"a": 3.653, "c": 13.214}, "sites": [["Ca", "2g", 0, 0, 0.3646], ["Ca", "2h", 0.5, 0.5, 0.1283], ["Cu", "1a", 0, 0, 0], ["Zn", "1d", 0.5, 0.5, 0.5]], "relaxed_in": "r²SCAN", "starting_structure": "a calculated one from the Alexandria database"}, "values": {"magnetic_order": "ferromagnetic", "kind_of_order_is_decided_in_this_method": false, "net_moment_μB_per_formula_unit": 0.2, "magnetisation_T": 0.013, "spin_polarisation_at_fermi_level_percent": -23}, "ground_state": {"method": "r²SCAN", "program": "dft", "energy_above_hull_meV_per_atom": 40}, "notes_on_the_results": {"notes": ["The polarisation is averaged over about 0.1 eV, and is negative since it favours the minority spin.", "The magnetic order is undecided, since no order with opposed spins was tried. The values are for parallel spins. The moment lies between the atoms. DFT often gives a metal weak moments that the real one lacks, so this one's may not be real."]}}